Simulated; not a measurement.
{"pair": "Cl–As", "atomic_numbers": [17, 33], "series": ["Short-range repulsion between Cl and another atom", "Short-range repulsion between As and another atom"], "about": "The energy of two neutral atoms as they're pushed together, over that of the separate atoms in the same method. It sets how an ion scatters and slows in plasma etching, sputtering and implantation. Each value is that of the lowest electronic state found with the nuclei at rest. A real collision can be too fast to stay in that state, and can eject electrons, and in a solid the neighbours change the last few eV.", "method": "All-electron calculations in PySCF, spin-unrestricted, with scalar relativity (spin-free X2C), Gaussian nuclei, density fitting and no spin–orbit coupling. The basis is Dyall's uncontracted all-electron triple-zeta one, to which we added even-tempered diffuse functions, and d and f functions in its gaps. It has no counterpoise correction. Of the functionals, r²SCAN is the main one, and only ωB97M-V has a term for dispersion.", "search": "At each distance r²SCAN searched the spins and the numbers of filled σ, π, δ and φ orbitals, in the like double-zeta basis, with real orbitals and the symmetry C2v. It moved one electron at a time, tried the neighbouring distances' configurations and orbitals, and tried opposite spins on the two atoms. The other methods ranked up to twelve of its configurations within 2 eV of its lowest, in that basis. Its own lowest few and each of theirs were then run in the triple-zeta basis, where each method gives its lowest. They all start from r²SCAN's orbitals, so they can miss a state that it puts higher or lacks, as where Hartree–Fock would part the two spins further, or slide into another of the same symmetry. No solution's stability was tested, so one may be a saddle point, and too high. For each free atom, up to eight within 2 eV were run in every method. A d-block atom was also run from every high-spin filling of its s and d orbitals, and of their hybrids. Under about 100 eV, Hartree–Fock then made a like search of its own for the pair, and gives the lower of its two results. MP2 and CCSD(T) weren't run on that search's states.", "correlated_methods": "CCSD(T) is unrestricted MP2 in the triple-zeta basis, plus the difference between CCSD(T) and MP2 in the double-zeta one, without its highest empty orbitals. For the pair it's the lowest over the configurations that are lowest in r²SCAN, ωB97M-V or MP2. A run with an amplitude over 0.6 has broken down, and isn't counted, for the pair or for an atom. CCSD(T) also needs the same Hartree–Fock determinant in both bases. So under 100 eV it isn't given where a jump in the difference between their MP2 correlation energies suggests otherwise, as at about 0.2% of points. MP2 and CCSD(T) correlate the outer 22 of the 50 electrons, and are given only at distances where a gap still lies between those and the rest. In MP2 tests of four heavy pairs that freeze shallow shells, that raised the repulsion by up to 4% at 20 to 110 eV, and by up to 16% at a few eV.", "formulas": "ZBL, Kr–C and Molière aren't calculations of this pair. They're the general screened Coulomb formulas that simulators of sputtering and implantation use, with the last two on Firsov's screening length, as in SDTrimSP's manual (Mutzke et al., report IPP 2019-02).", "numerical_checks": "A sample of 89 pairs was searched again, about twice as widely. Atoms with open d shells are the hardest to search, and there is one such atom in 39 of those pairs, and two in 14. Of the sample's 1845 distances, the second search was over 0.05 eV lower at 5 (at worst by 0.08 eV, for Mg–La at 2.2 Å, or 4% of its energy of 2.11 eV), and the first at 4 (at worst by 0.12 eV, for Br–Zr at 2 Å, or 7.1% of its energy of -1.67 eV). At 24 test geometries of 12 pairs, a much finer grid, exact integrals on the same density, and dropping fewer nearly dependent functions each moved r²SCAN's repulsion by at most 0.004 eV, and at most 0.7%.", "lab_check": "This sort of pair hasn't been checked against measurements, which we have only for pairs of noble gases. Pairs of noble gases missed our check against 26 curves of 14 pairs, which were fitted to the scattering of fast beams between 1954 and 1974, and mostly come from one review (Leonas, Sov. Phys. Usp. 15, 266 (1973)). At the middles of those curves, from 0.4 to 78 eV, r²SCAN's closest approach is off by a mean 5.4% (the mark was 5%, the signed mean is +3.7% and the worst 13%), CCSD(T)'s by 5.4% and the ZBL formula's by 9.7%. In its changes between pairs, of a mean 0.61 Å, r²SCAN is off by 21% (the mark was a third), with the right sign in 219 of the 222 over 0.1 Å.", "free_atoms_in_r²SCAN": {"Cl": {"spin": 1, "highest_filled_level_eV": -8.44}, "As": {"spin": 3, "highest_filled_level_eV": -6.31}}, "energies_eV": [{"distance_Å": 0.2, "r²SCAN": 10481.5, "LDA": 10461.1, "PBE0": 10477.9, "ωB97M-V": 10483.1, "Hartree–Fock": 10494.3, "ZBL": 10234.8, "Kr–C": 10260.8, "Molière": 9947.3}, {"distance_Å": 0.25, "r²SCAN": 6444.1, "LDA": 6427.4, "PBE0": 6441.4, "ωB97M-V": 6445.6, "Hartree–Fock": 6454.8, "ZBL": 6335.1, "Kr–C": 6422.7, "Molière": 6349.0}, {"distance_Å": 0.3, "r²SCAN": 4166.0, "LDA": 4152.7, "PBE0": 4164.0, "ωB97M-V": 4167.4, "Hartree–Fock": 4173.9, "ZBL": 4148.8, "Kr–C": 4253.5, "Molière": 4326.2}, {"distance_Å": 0.35, "r²SCAN": 2835.2, "LDA": 2823.6, "PBE0": 2833.3, "ωB97M-V": 2836.1, "Hartree–Fock": 2841.5, "ZBL": 2832.9, "Kr–C": 2931.4, "Molière": 3086.2}, {"distance_Å": 0.4, "r²SCAN": 2021.4, "LDA": 2011.5, "PBE0": 2020.0, "ωB97M-V": 2022.6, "Hartree–Fock": 2027.3, "MP2": 2026.0, "CCSD(T)": 2026.0, "ZBL": 1998.6, "Kr–C": 2082.1, "Molière": 2275.2}, {"distance_Å": 0.45, "r²SCAN": 1491.5, "LDA": 1482.7, "PBE0": 1490.6, "ωB97M-V": 1493.1, "Hartree–Fock": 1498.7, "MP2": 1496.8, "CCSD(T)": 1497.1, "ZBL": 1447.6, "Kr–C": 1514.8, "Molière": 1718.1}, {"distance_Å": 0.5, "r²SCAN": 1105.5, "LDA": 1097.8, "PBE0": 1105.0, "ωB97M-V": 1107.0, "Hartree–Fock": 1113.0, "MP2": 1110.2, "CCSD(T)": 1110.7, "ZBL": 1071.5, "Kr–C": 1124.2, "Molière": 1320.9}, {"distance_Å": 0.6, "r²SCAN": 604.3, "LDA": 599.1, "PBE0": 604.0, "ωB97M-V": 605.2, "Hartree–Fock": 608.2, "MP2": 605.3, "CCSD(T)": 605.6, "ZBL": 617.9, "Kr–C": 649.5, "Molière": 810.9}, {"distance_Å": 0.7, "r²SCAN": 353.8, "LDA": 349.8, "PBE0": 353.8, "ωB97M-V": 354.7, "Hartree–Fock": 357.4, "MP2": 354.2, "CCSD(T)": 354.6, "ZBL": 375.4, "Kr–C": 394.7, "Molière": 515.4}, {"distance_Å": 0.8, "r²SCAN": 221.9, "LDA": 218.7, "PBE0": 222.1, "ωB97M-V": 222.8, "Hartree–Fock": 225.7, "MP2": 222.3, "CCSD(T)": 222.8, "ZBL": 237.0, "Kr–C": 249.3, "Molière": 335.2}, {"distance_Å": 0.9, "r²SCAN": 145.2, "LDA": 142.4, "PBE0": 145.4, "ωB97M-V": 146.0, "Hartree–Fock": 149.1, "MP2": 145.6, "CCSD(T)": 146.1, "ZBL": 154.1, "Kr–C": 162.2, "Molière": 221.8}, {"distance_Å": 1.0, "r²SCAN": 96.11, "LDA": 93.63, "PBE0": 96.3, "ωB97M-V": 96.76, "Hartree–Fock": 99.88, "MP2": 96.49, "CCSD(T)": 97.0, "ZBL": 102.7, "Kr–C": 108.0, "Molière": 148.6}, {"distance_Å": 1.1, "r²SCAN": 62.72, "LDA": 60.52, "PBE0": 62.87, "ωB97M-V": 63.26, "Hartree–Fock": 66.26, "MP2": 63.04, "CCSD(T)": 63.53, "ZBL": 69.8, "Kr–C": 73.21, "Molière": 100.6}, {"distance_Å": 1.2, "r²SCAN": 39.76, "LDA": 37.84, "PBE0": 39.89, "ωB97M-V": 40.21, "Hartree–Fock": 42.94, "MP2": 40.03, "CCSD(T)": 40.47, "ZBL": 48.3, "Kr–C": 50.34, "Molière": 68.7}, {"distance_Å": 1.3, "r²SCAN": 24.21, "LDA": 22.56, "PBE0": 24.33, "ωB97M-V": 24.58, "Hartree–Fock": 27.02, "MP2": 24.46, "CCSD(T)": 24.83, "ZBL": 33.96, "Kr–C": 35.0, "Molière": 47.23}, {"distance_Å": 1.4, "r²SCAN": 13.87, "LDA": 12.44, "PBE0": 13.98, "ωB97M-V": 14.19, "Hartree–Fock": 16.37, "MP2": 14.13, "CCSD(T)": 14.43, "ZBL": 24.22, "Kr–C": 24.55, "Molière": 32.67}, {"distance_Å": 1.5, "r²SCAN": 7.119, "LDA": 5.862, "PBE0": 7.218, "ωB97M-V": 7.38, "Hartree–Fock": 9.367, "MP2": 7.39, "CCSD(T)": 7.634, "ZBL": 17.51, "Kr–C": 17.35, "Molière": 22.71}, {"distance_Å": 1.6, "r²SCAN": 2.774, "LDA": 1.648, "PBE0": 2.866, "ωB97M-V": 2.991, "Hartree–Fock": 4.835, "MP2": 3.057, "CCSD(T)": 3.255, "ZBL": 12.81, "Kr–C": 12.33, "Molière": 15.86}, {"distance_Å": 1.8, "r²SCAN": -1.638, "LDA": -2.595, "PBE0": -1.557, "ωB97M-V": -1.485, "Hartree–Fock": 0.183, "MP2": -1.328, "CCSD(T)": -1.201, "ZBL": 7.093, "Kr–C": 6.323, "Molière": 7.82}, {"distance_Å": 2.0, "r²SCAN": -3.11, "LDA": -3.973, "PBE0": -3.032, "ωB97M-V": -2.992, "Hartree–Fock": -1.416, "MP2": -2.774, "CCSD(T)": -2.701, "ZBL": 4.082, "Kr–C": 3.289, "Molière": 3.905}], "closest_approach": {"about": "The turning point of a head-on collision with that energy in the centre-of-mass frame, by interpolating each method's energies.", "values": [{"energy_eV": 1, "distance_Å": {"r²SCAN": 1.659, "LDA": 1.621, "PBE0": 1.662, "ωB97M-V": 1.666, "Hartree–Fock": 1.745, "MP2": 1.67, "CCSD(T)": 1.677, "ZBL": 2.564, "Kr–C": 2.373, "Molière": 2.4}, "formulas'_errors_in_%_of_r²SCAN's_distance": {"ZBL": 54.6, "Kr–C": 43.1, "Molière": 44.7}, "of_the_methods_but_Hartree–Fock": {"spread_in_%_of_r²SCAN's_distance": 3.4, "against_ZBL": "all stop the atoms closer together"}}, {"energy_eV": 3, "distance_Å": {"r²SCAN": 1.593, "LDA": 1.562, "PBE0": 1.596, "ωB97M-V": 1.6, "Hartree–Fock": 1.657, "MP2": 1.602, "CCSD(T)": 1.608, "ZBL": 2.117, "Kr–C": 2.028, "Molière": 2.077}, "formulas'_errors_in_%_of_r²SCAN's_distance": {"ZBL": 32.9, "Kr–C": 27.3, "Molière": 30.3}, "of_the_methods_but_Hartree–Fock": {"spread_in_%_of_r²SCAN's_distance": 2.9, "against_ZBL": "all stop the atoms closer together"}}, {"energy_eV": 10, "distance_Å": {"r²SCAN": 1.452, "LDA": 1.432, "PBE0": 1.453, "ωB97M-V": 1.456, "Hartree–Fock": 1.489, "MP2": 1.456, "CCSD(T)": 1.46, "ZBL": 1.682, "Kr–C": 1.662, "Molière": 1.73}, "formulas'_errors_in_%_of_r²SCAN's_distance": {"ZBL": 15.9, "Kr–C": 14.5, "Molière": 19.2}, "of_the_methods_but_Hartree–Fock": {"spread_in_%_of_r²SCAN's_distance": 1.9, "against_ZBL": "all stop the atoms closer together"}}, {"energy_eV": 30, "distance_Å": {"r²SCAN": 1.258, "LDA": 1.246, "PBE0": 1.259, "ωB97M-V": 1.261, "Hartree–Fock": 1.278, "MP2": 1.26, "CCSD(T)": 1.262, "ZBL": 1.336, "Kr–C": 1.343, "Molière": 1.423}, "formulas'_errors_in_%_of_r²SCAN's_distance": {"ZBL": 6.2, "Kr–C": 6.8, "Molière": 13.1}, "of_the_methods_but_Hartree–Fock": {"spread_in_%_of_r²SCAN's_distance": 1.3, "against_ZBL": "all stop the atoms closer together"}}, {"energy_eV": 100, "distance_Å": {"r²SCAN": 0.99, "LDA": 0.984, "PBE0": 0.991, "ωB97M-V": 0.992, "Hartree–Fock": 1.0, "MP2": 0.991, "CCSD(T)": 0.993, "ZBL": 1.007, "Kr–C": 1.019, "Molière": 1.102}, "formulas'_errors_in_%_of_r²SCAN's_distance": {"ZBL": 1.6, "Kr–C": 2.9, "Molière": 11.2}, "of_the_methods_but_Hartree–Fock": {"spread_in_%_of_r²SCAN's_distance": 0.8, "against_ZBL": "all stop the atoms closer together"}}, {"energy_eV": 300, "distance_Å": {"r²SCAN": 0.734, "LDA": 0.731, "PBE0": 0.734, "ωB97M-V": 0.735, "Hartree–Fock": 0.737, "MP2": 0.734, "CCSD(T)": 0.735, "ZBL": 0.748, "Kr–C": 0.759, "Molière": 0.827}, "formulas'_errors_in_%_of_r²SCAN's_distance": {"ZBL": 1.9, "Kr–C": 3.4, "Molière": 12.6}, "of_the_methods_but_Hartree–Fock": {"spread_in_%_of_r²SCAN's_distance": 0.4, "against_ZBL": "all stop the atoms closer together"}}, {"energy_eV": 1000, "distance_Å": {"r²SCAN": 0.516, "LDA": 0.515, "PBE0": 0.516, "ωB97M-V": 0.517, "Hartree–Fock": 0.517, "MP2": 0.517, "CCSD(T)": 0.517, "ZBL": 0.512, "Kr–C": 0.52, "Molière": 0.556}, "formulas'_errors_in_%_of_r²SCAN's_distance": {"ZBL": -0.9, "Kr–C": 0.8, "Molière": 7.7}, "of_the_methods_but_Hartree–Fock": {"spread_in_%_of_r²SCAN's_distance": 0.4, "against_ZBL": "all stop the atoms farther apart"}}, {"energy_eV": 3000, "distance_Å": {"r²SCAN": 0.3422, "LDA": 0.3417, "PBE0": 0.3421, "ωB97M-V": 0.3423, "Hartree–Fock": 0.3425, "ZBL": 0.3422, "Kr–C": 0.3468, "Molière": 0.3545}, "formulas'_errors_in_%_of_r²SCAN's_distance": {"ZBL": 0.0, "Kr–C": 1.3, "Molière": 3.6}, "of_the_methods_but_Hartree–Fock": {"spread_in_%_of_r²SCAN's_distance": 0.2, "against_ZBL": "they disagree on the sign"}}]}, "momentum_transfer_cross_section": {"about": "The classical scattering integral of 1 − cos θ over the impact area, at that energy in the centre-of-mass frame, by our own quadrature. A calculated curve counts only where it's positive, so the pair's attraction is left out. The nuclear stopping is the energy that the moving atom loses to one at rest, integrated over the impact area, and so is that area times half its loss in a head-on collision. It's for the elements' mean masses, and leaves out electronic stopping.", "values": [{"energy_eV": 100, "area_Å²": {"r²SCAN": 3.67, "LDA": 3.62, "PBE0": 3.67, "ωB97M-V": 3.68, "Hartree–Fock": 3.75, "MP2": 3.68, "CCSD(T)": 3.69, "ZBL": 3.8, "Kr–C": 3.89, "Molière": 4.49}, "formulas'_errors_in_%_of_r²SCAN's_area": {"ZBL": 3.4, "Kr–C": 6.0, "Molière": 22.2}, "nuclear_stopping": {"Cl on As": {"energy_in_the_laboratory_eV": 147, "eV_Å²": {"r²SCAN": 236.0, "ZBL": 244.0}}, "As on Cl": {"energy_in_the_laboratory_eV": 311, "eV_Å²": {"r²SCAN": 498.0, "ZBL": 515.0}}}}, {"energy_eV": 300, "area_Å²": {"r²SCAN": 2.12, "LDA": 2.11, "PBE0": 2.12, "ωB97M-V": 2.13, "Hartree–Fock": 2.15, "MP2": 2.13, "CCSD(T)": 2.13, "ZBL": 2.17, "Kr–C": 2.23, "Molière": 2.64}, "formulas'_errors_in_%_of_r²SCAN's_area": {"ZBL": 2.0, "Kr–C": 5.1, "Molière": 24.4}, "nuclear_stopping": {"Cl on As": {"energy_in_the_laboratory_eV": 442, "eV_Å²": {"r²SCAN": 409.0, "ZBL": 418.0}}, "As on Cl": {"energy_in_the_laboratory_eV": 934, "eV_Å²": {"r²SCAN": 865.0, "ZBL": 882.0}}}}, {"energy_eV": 1000, "area_Å²": {"r²SCAN": 1.06, "LDA": 1.05, "PBE0": 1.06, "ωB97M-V": 1.06, "Hartree–Fock": 1.06, "MP2": 1.06, "CCSD(T)": 1.06, "ZBL": 1.06, "Kr–C": 1.1, "Molière": 1.29}, "formulas'_errors_in_%_of_r²SCAN's_area": {"ZBL": 0.7, "Kr–C": 4.0, "Molière": 21.7}, "nuclear_stopping": {"Cl on As": {"energy_in_the_laboratory_eV": 1473, "eV_Å²": {"r²SCAN": 679.0, "ZBL": 683.0}}, "As on Cl": {"energy_in_the_laboratory_eV": 3113, "eV_Å²": {"r²SCAN": 1430.0, "ZBL": 1440.0}}}}, {"energy_eV": 3000, "area_Å²": {"r²SCAN": 0.507, "LDA": 0.505, "PBE0": 0.507, "ωB97M-V": 0.508, "Hartree–Fock": 0.508, "ZBL": 0.501, "Kr–C": 0.517, "Molière": 0.567}, "formulas'_errors_in_%_of_r²SCAN's_area": {"ZBL": -1.2, "Kr–C": 1.9, "Molière": 11.7}, "nuclear_stopping": {"Cl on As": {"energy_in_the_laboratory_eV": 4419, "eV_Å²": {"r²SCAN": 978.0, "ZBL": 966.0}}, "As on Cl": {"energy_in_the_laboratory_eV": 9340, "eV_Å²": {"r²SCAN": 2070.0, "ZBL": 2040.0}}}}]}, "electronic_states": {"about": "In r²SCAN. The screening is the energy as a share of the bare nuclei's repulsion. The spin is the excess of electrons with one spin over those with the other, or 2S. Where S² is well over S(S + 1), the determinant mixes several spin states, and its spin needn't be the true ground state's. Other methods' spins are given where their lowest configuration's differs. A dipole is positive if the second atom's end is. The next configuration's energy is over the lowest's, and is given only where one that was run lies within 1 eV. It has to differ in its numbers of σ, π, δ or φ electrons, or of doubly filled orbitals.", "values": [{"distance_Å": 0.2, "screening": 0.26, "electrons": "21 σ, 22 π, 7 δ", "spin": 4, "S²": 6.01, "highest_filled_level_eV": -3.97, "dipole_D": -0.5, "starts_tried": 19}, {"distance_Å": 0.25, "screening": 0.199, "electrons": "21 σ, 24 π, 5 δ", "spin": 2, "S²": 2.0, "highest_filled_level_eV": -4.36, "dipole_D": -1.58, "starts_tried": 18}, {"distance_Å": 0.3, "screening": 0.155, "electrons": "21 σ, 24 π, 5 δ", "spin": 2, "S²": 2.0, "highest_filled_level_eV": -4.15, "dipole_D": -3.34, "spin_in_other_methods": {"ωB97M-V": 0}, "next_configuration_eV": 0.45, "starts_tried": 21}, {"distance_Å": 0.35, "screening": 0.123, "electrons": "22 σ, 24 π, 4 δ", "spin": 0, "S²": 0.0, "highest_filled_level_eV": -5.31, "dipole_D": -4.21, "next_configuration_eV": 0.44, "starts_tried": 16}, {"distance_Å": 0.4, "screening": 0.1, "electrons": "22 σ, 23 π, 5 δ", "spin": 2, "S²": 2.02, "highest_filled_level_eV": -3.66, "dipole_D": -3.44, "spin_in_other_methods": {"Hartree–Fock": 4}, "next_configuration_eV": 0.03, "starts_tried": 22}, {"distance_Å": 0.45, "screening": 0.0831, "electrons": "22 σ, 22 π, 6 δ", "spin": 4, "S²": 6.01, "highest_filled_level_eV": -2.88, "dipole_D": -1.92, "next_configuration_eV": 0.55, "starts_tried": 19}, {"distance_Å": 0.5, "screening": 0.0684, "electrons": "22 σ, 22 π, 6 δ", "spin": 4, "S²": 6.01, "highest_filled_level_eV": -2.4, "dipole_D": -2.56, "next_configuration_eV": 0.65, "starts_tried": 19}, {"distance_Å": 0.6, "screening": 0.0449, "electrons": "24 σ, 22 π, 4 δ", "spin": 2, "S²": 2.01, "highest_filled_level_eV": -3.53, "dipole_D": -1.47, "next_configuration_eV": 0.74, "starts_tried": 22}, {"distance_Å": 0.7, "screening": 0.0307, "electrons": "24 σ, 22 π, 4 δ", "spin": 2, "S²": 2.01, "highest_filled_level_eV": -3.27, "dipole_D": -1.56, "next_configuration_eV": 0.87, "starts_tried": 19}, {"distance_Å": 0.8, "screening": 0.022, "electrons": "24 σ, 22 π, 4 δ", "spin": 2, "S²": 2.01, "highest_filled_level_eV": -3.28, "dipole_D": -1.57, "starts_tried": 15}, {"distance_Å": 0.9, "screening": 0.0162, "electrons": "24 σ, 22 π, 4 δ", "spin": 2, "S²": 2.01, "highest_filled_level_eV": -3.33, "dipole_D": -1.72, "starts_tried": 15}, {"distance_Å": 1.0, "screening": 0.0119, "electrons": "24 σ, 22 π, 4 δ", "spin": 2, "S²": 2.01, "highest_filled_level_eV": -3.4, "dipole_D": -1.95, "starts_tried": 15}, {"distance_Å": 1.1, "screening": 0.00854, "electrons": "24 σ, 22 π, 4 δ", "spin": 2, "S²": 2.01, "highest_filled_level_eV": -3.51, "dipole_D": -2.15, "starts_tried": 10}, {"distance_Å": 1.2, "screening": 0.00591, "electrons": "24 σ, 22 π, 4 δ", "spin": 2, "S²": 2.01, "highest_filled_level_eV": -3.66, "dipole_D": -2.23, "starts_tried": 10}, {"distance_Å": 1.3, "screening": 0.0039, "electrons": "24 σ, 22 π, 4 δ", "spin": 2, "S²": 2.01, "highest_filled_level_eV": -3.85, "dipole_D": -2.18, "starts_tried": 10}, {"distance_Å": 1.4, "screening": 0.0024, "electrons": "24 σ, 22 π, 4 δ", "spin": 2, "S²": 2.01, "highest_filled_level_eV": -4.08, "dipole_D": -2.02, "starts_tried": 8}, {"distance_Å": 1.5, "screening": 0.00132, "electrons": "24 σ, 22 π, 4 δ", "spin": 2, "S²": 2.01, "highest_filled_level_eV": -4.32, "dipole_D": -1.76, "starts_tried": 8}, {"distance_Å": 1.6, "screening": 0.000549, "electrons": "24 σ, 22 π, 4 δ", "spin": 2, "S²": 2.01, "highest_filled_level_eV": -4.58, "dipole_D": -1.41, "starts_tried": 8}, {"distance_Å": 1.8, "screening": -0.000365, "electrons": "24 σ, 22 π, 4 δ", "spin": 2, "S²": 2.01, "highest_filled_level_eV": -5.1, "dipole_D": -0.55, "starts_tried": 8}, {"distance_Å": 2.0, "screening": -0.00077, "electrons": "24 σ, 22 π, 4 δ", "spin": 2, "S²": 2.01, "highest_filled_level_eV": -5.59, "dipole_D": 0.44, "starts_tried": 8}]}, "convergence_with_the_basis": [{"distance_Å": 0.35, "r²SCAN_eV": {"double_zeta": 2862.7, "triple_zeta": 2835.2, "quadruple_zeta": 2832.6}, "triple_over_quadruple_in_%": 0.1}, {"distance_Å": 0.7, "r²SCAN_eV": {"double_zeta": 357.1, "triple_zeta": 353.8, "quadruple_zeta": 353.4}, "triple_over_quadruple_in_%": 0.1}, {"distance_Å": 1.3, "r²SCAN_eV": {"double_zeta": 24.46, "triple_zeta": 24.21, "quadruple_zeta": 24.15}, "triple_over_quadruple_in_%": 0.2}, {"distance_Å": 1.6, "r²SCAN_eV": {"double_zeta": 2.831, "triple_zeta": 2.774, "quadruple_zeta": 2.747}, "triple_over_quadruple_in_%": 1.0}], "against_VASP": {"about": "How close VASP's PAW files can come. These are other runs than those above: r²SCAN without spin and with Fermi smearing of 0.3 eV, for the pair and its atoms, so that both codes treat spin and occupations alike. The values are free energies. VASP had its PBE-made files, a cubic box of 11 Å and the stated cutoff. Its error is against PySCF with all electrons, and includes those of its frozen cores, its overlapping spheres, its cutoff and its box, and that of PySCF's basis. The box's reached 3.5% in tests with Cs, at 3 eV. VASP's error is given as a percentage only where the all-electron repulsion is over 3 eV. A null is a run that didn't converge or finish, as VASP's may not where its spheres overlap far.", "values": [{"distance_Å": 0.8, "all_electrons_eV": 221.2, "VASP_eV": {"Cl and As at 400 eV": 226.6, "Cl and As_d at 400 eV": 259.6, "Cl_h and As_sv_GW at 900 eV": 192.3}, "error_in_%": {"Cl and As at 400 eV": 2.4, "Cl and As_d at 400 eV": 17.3, "Cl_h and As_sv_GW at 900 eV": -13.1}}, {"distance_Å": 0.9, "all_electrons_eV": 144.5, "VASP_eV": {"Cl and As at 400 eV": 162.0, "Cl and As_d at 400 eV": 169.1, "Cl_h and As_sv_GW at 900 eV": 131.9}, "error_in_%": {"Cl and As at 400 eV": 12.1, "Cl and As_d at 400 eV": 17.0, "Cl_h and As_sv_GW at 900 eV": -8.7}}, {"distance_Å": 1.0, "all_electrons_eV": 95.41, "VASP_eV": {"Cl and As at 400 eV": 110.8, "Cl and As_d at 400 eV": 108.7, "Cl_h and As_sv_GW at 900 eV": 91.52}, "error_in_%": {"Cl and As at 400 eV": 16.2, "Cl and As_d at 400 eV": 13.9, "Cl_h and As_sv_GW at 900 eV": -4.1}}, {"distance_Å": 1.1, "all_electrons_eV": 62.02, "VASP_eV": {"Cl and As at 400 eV": 72.12, "Cl and As_d at 400 eV": 68.27, "Cl_h and As_sv_GW at 900 eV": 61.51}, "error_in_%": {"Cl and As at 400 eV": 16.3, "Cl and As_d at 400 eV": 10.1, "Cl_h and As_sv_GW at 900 eV": -0.8}}, {"distance_Å": 1.2, "all_electrons_eV": 39.05, "VASP_eV": {"Cl and As at 400 eV": 44.67, "Cl and As_d at 400 eV": 41.63, "Cl_h and As_sv_GW at 900 eV": 39.21}, "error_in_%": {"Cl and As at 400 eV": 14.4, "Cl and As_d at 400 eV": 6.6, "Cl_h and As_sv_GW at 900 eV": 0.4}}, {"distance_Å": 1.3, "all_electrons_eV": 23.5, "VASP_eV": {"Cl and As at 400 eV": 26.28, "Cl and As_d at 400 eV": 24.39, "Cl_h and As_sv_GW at 900 eV": 23.54}, "error_in_%": {"Cl and As at 400 eV": 11.8, "Cl and As_d at 400 eV": 3.8, "Cl_h and As_sv_GW at 900 eV": 0.2}}, {"distance_Å": 1.4, "all_electrons_eV": 13.17, "VASP_eV": {"Cl and As at 400 eV": 14.43, "Cl and As_d at 400 eV": 13.39, "Cl_h and As_sv_GW at 900 eV": 13.11}, "error_in_%": {"Cl and As at 400 eV": 9.6, "Cl and As_d at 400 eV": 1.7, "Cl_h and As_sv_GW at 900 eV": -0.4}}, {"distance_Å": 1.5, "all_electrons_eV": 6.425, "VASP_eV": {"Cl and As at 400 eV": 6.968, "Cl and As_d at 400 eV": 6.418, "Cl_h and As_sv_GW at 900 eV": 6.364}, "error_in_%": {"Cl and As at 400 eV": 8.5, "Cl and As_d at 400 eV": -0.1, "Cl_h and As_sv_GW at 900 eV": -0.9}}, {"distance_Å": 1.6, "all_electrons_eV": 2.097, "VASP_eV": {"Cl and As at 400 eV": 2.32, "Cl and As_d at 400 eV": 2.029, "Cl_h and As_sv_GW at 900 eV": 2.054}}, {"distance_Å": 1.8, "all_electrons_eV": -2.269, "VASP_eV": {"Cl and As at 400 eV": -2.257, "Cl and As_d at 400 eV": -2.319, "Cl_h and As_sv_GW at 900 eV": -2.293}}, {"distance_Å": 2.0, "all_electrons_eV": -3.691, "VASP_eV": {"Cl and As at 400 eV": -3.712, "Cl and As_d at 400 eV": -3.717, "Cl_h and As_sv_GW at 900 eV": -3.704}}]}, "run_times": ["a free atom's levels in PySCF, in r²SCAN and then Hartree–Fock, to choose its frozen core, 2 runs (1 atoms): 2 to 3 s each on 16 vCPUs (AMD EPYC, Intel Xeon).", "all-electron runs of a free atom in PySCF: a search of its configurations in r²SCAN, and then LDA, PBE0, ωB97M-V, Hartree–Fock, MP2 and CCSD(T), 2 runs (1 atoms): 6 to 27 s each on 16 vCPUs (AMD EPYC, Intel Xeon).", "all-electron runs of the pair at each distance in PySCF: a search of its configurations in r²SCAN, and then LDA, PBE0, ωB97M-V, Hartree–Fock, MP2 and CCSD(T) (2 atoms): 1,328 s on 32 vCPUs (AMD EPYC).", "a search of the pair's configurations, in all-electron Hartree–Fock in PySCF (2 atoms): 232 s on 16 vCPUs (Intel Xeon).", "all-electron r²SCAN single points without spin in PySCF, of the pair and its atoms (2 atoms): 53 s on 16 vCPUs (AMD EPYC)."]}